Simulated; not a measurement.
{"formula": "Sr3Au4Sb4", "space_group": "Immm", "property": "orbital make-up of the electronic states", "method": {"name": "r²SCAN+rVV10, with Löwdin's projections of the states", "program": "our DFT code", "known_error": "In our tests on 61 crystals, our DFT code and VASP agreed within 0.05 eV on a centre and 1 point on a share nine times in ten, but another choice of orbitals often changes a share by 10 to 60% of itself, and typically moves a centre by 0.1 eV, or by 0.3 for an early metal's d and 0.7 for a metal's p."}, "notes": ["Our DFT code projects the states on free atoms' orbitals, made orthogonal by Löwdin's method, and our own script averages over energy, so counts and shares are approximate.", "A shell's centre is the mean energy of the middle 80% of its filled states, over all its element's atoms, and its marks are the means around their 10% and 90% points. Its count includes its share of the bonds, so a formally empty shell has one too.", "Energies are from the Fermi level, and states are counted down to −12 eV, or −17 for Sb 5s and Sb 5p. A shell may have gaps between its marks, so its centre is a mean and needn't be a level. Weight in a distant band can pull a mark far out, and the centre too.", "Densities of states are of both spins, and are converged to about 5%, except beside narrow peaks and in dips. Those at the Fermi level are averaged over about 0.1 eV, so beside a steep edge they take in its tail.", "The rest of the states lies in shells that aren't named, such as most elements' outer s, or in no orbital, as between the atoms. Most metals' empty p shells aren't projected on, so their neighbours' counts and shares take in part of that weight.", "The empty d shell of Sr is projected on for the shares, and not for the counts.", "The d shell of Sr is wide enough to take in part of the neighbours' states, so its weight at the Fermi level can be too high.", "These states are calculated without spin–orbit coupling, which would split Au 5d and Sb 5p."], "structure": {"cell": {"a": 4.47, "b": 4.671, "c": 28.467}, "sites": [["Sr", "2a", 0, 0, 0], ["Sr", "4j", 0.5, 0, 0.3571], ["Au", "4i", 0, 0, 0.4529], ["Au", "4j", 0.5, 0, 0.1888], ["Sb", "4i", 0, 0, 0.2516], ["Sb", "4j", 0.5, 0, 0.0956]], "relaxed_in": "r²SCAN+rVV10", "starting_structure": "a calculated one from the Alexandria database"}, "values": {"filled_shells": {"Au 5d": {"electrons_per_atom": 9.7, "centre_eV": -4.82, "lower_mark_eV": -5.9, "upper_mark_eV": -3.2}, "Sb 5s": {"electrons_per_atom": 1.8, "centre_eV": -9.39, "lower_mark_eV": -11.5, "upper_mark_eV": -3.1}, "Sb 5p": {"electrons_per_atom": 4.0, "centre_eV": -3.09, "lower_mark_eV": -6.4, "upper_mark_eV": -0.6}}, "states_at_the_fermi_level_per_eV_per_atom": 0.29, "mean_states_per_eV_per_atom_in_ranges_from_the_fermi_level": {"−1.5 to 0 eV": 0.45, "−0.3 to 0 eV": 0.31, "0 to 0.3 eV": 0.23, "0 to 1.5 eV": 0.26}, "shares_at_the_fermi_level_percent": {"Sb 5p": 47, "Sr 4d": 18, "Au 5d": 10, "Sb 5s": 5, "the rest": 20}, "states_at_the_fermi_level_per_eV_per_atom_of_its_element": {"Sr 4d": 0.19, "Au 5d": 0.079, "Sb 5s": 0.037, "Sb 5p": 0.37}}, "ground_state": {"method": "r²SCAN+rVV10", "program": "our DFT code", "energy_above_hull_meV_per_atom": 100, "magnetic_order": "none"}, "notes_on_the_results": {"notes": ["Within 1.5 eV of the Fermi level the density of states, per eV and atom and averaged over about 0.1 eV, is highest (0.58) at −0.80 eV. Within 1.5 eV of the Fermi level it is lowest (0.22) at +0.20 eV."]}, "run_times": {"this_property": ["Our DFT code, r²SCAN+rVV10 single point with density of states, 2 runs (11 atoms, 8×8×8 k-mesh, 15×15×15 k-mesh for the density of states): 70 to 75 s each on 16 vCPUs (AMD EPYC).", "Of these, the runs added for the analysis of the shells (methods run: r²SCAN+rVV10) used 20 vCPU-minutes.", "Of these, the runs added for the analysis of the Fermi level (methods run: r²SCAN+rVV10) used 19 vCPU-minutes.", "A calculation may also rest on runs that weren't added for it."]}}